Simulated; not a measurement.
{"formula": "Ti4FePt5", "space_group": "P4/mmm", "property": "relaxed structure and formation energy", "method": {"name": "r²SCAN", "program": "our DFT code", "known_error": "On magnetic metals in our tests, it missed measured formation enthalpies by 0.08 eV per atom and volumes by 2% on average. Its competing phases and elements may have used any of our builds. Put on one zero, their energies agreed within 0.13 meV per atom in nine of ten, but about one magnetic run in fifty ended in another state."}, "notes": ["A learned potential took the relaxation's first steps, and DFT finished it. No distortion of lower symmetry was looked for, except any that an order of spins or orbitals brings, so the crystal may be unstable against one.", "The values with spin–orbit coupling rest on a further run, with no atom moved and the spins started along c. All the others leave it out. In our tests on six compounds, our DFT code and VASP differed by 0.01 eV per atom on average in the coupling's effect on the formation energy.", "The hull is built from a list of measured and predicted phases of these elements, in the same method. Most of those were relaxed by a learned potential and then loosely by DFT, which in a few left the potential's cell as it was.", "In our tests the cohesive energies of 22 transition metals missed by 0.4 eV per atom on average, and a compound carries its elements' errors in proportion.", "The states at the Fermi level are averaged over about 0.1 eV.", "A label such as Ti1 counts that element's sites, in the structure's order.", "The formation energy is relative to ω-Ti (lower in r²SCAN than its usual form), ferromagnetic bcc Fe and fcc Pt.", "Our list of phases has no other structure of this formula, so none was compared.", "r²SCAN puts the magnetic metals Cr, Fe and Co too low in energy beside many of their compounds, so one that has been made can seem unstable, most of all where that element is among its competing phases. In our tests, the formation energies of CoSb, Co₂P, Zr₂Co, HfCo₂, FeGe, FeSi and Cr₃Si lay about 0.1 to 0.2 eV per atom above measured ones, but those of Pt's alloys with Cr or Fe (CrPt₃, FePt, FePt₃ and Fe₃Pt) lay about as far below.", "r²SCAN can give a metal moments that are too large, or that the real one lacks, and can choose the wrong order."], "values": {"formation_energy_eV_per_atom": -0.817, "energy_above_hull_meV_per_atom": 96, "cohesive_energy_eV_per_atom": 6.0, "band_gap_eV": 0.0, "states_at_fermi_level_per_eV_per_atom": 0.82, "unenhanced_sommerfeld_coefficient_mJ_per_K2_per_mol_of_atoms": 1.93, "density_g_per_cm3": 13.19, "volume_Å3_per_atom": 15.4, "magnetic_order": "ferrimagnetic", "kind_of_order_is_decided_in_this_method": true, "net_moment_μB_per_formula_unit": 0.44, "formation_energy_with_spin_orbit_eV_per_atom": -0.805, "band_gap_with_spin_orbit_eV": 0.0, "states_at_fermi_level_with_spin_orbit_per_eV_per_atom": 0.82, "dimensions_of_bonding": 3, "is_polar": false, "nearest_neighbours_Å": {"Ti–Fe": 2.59, "Ti–Pt": 2.67}, "neighbours": {"Ti1": "1 Fe at 2.59 Å, 8 Pt (4 at 2.67 and 4 at 2.82 Å) and 5 Ti (1 at 2.90 and 4 at 3.34 Å)", "Ti2": "8 Pt (4 at 2.73 and 4 at 2.75 Å) and 6 Ti (1 at 2.82, 1 at 2.90 and 4 at 3.34 Å)", "Fe": "2 Ti at 2.59 Å and 8 Pt at 2.72 Å", "Pt1": "8 Ti at 2.75 Å and 2 Pt at 2.77 Å", "Pt2": "4 Ti at 2.67 Å, 2 Pt at 2.68 and 2.78 Å and 4 Fe at 2.72 Å", "Pt3": "8 Ti (4 at 2.73 and 4 at 2.82 Å) and 2 Pt at 2.77 and 2.78 Å"}, "shortest_distances_of_other_pairs_Å": {"Fe–Fe": 3.34}, "lowest_mixture_of_other_formulas": [{"formula": "TiPt", "space_group": "P2_1/m", "share_of_atoms": 0.6, "formation_energy_eV_per_atom": -1.005, "structure_is_by_analogy": true}, {"formula": "TiFePt2", "space_group": "I4/mmm", "share_of_atoms": 0.4, "formation_energy_eV_per_atom": -0.775, "structure_is_from": "Alexandria"}], "energy_above_that_mixture_meV_per_atom": 96}, "structure": {"cell": {"a": 3.342, "c": 13.79}, "sites": [["Ti", "2g", 0, 0, 0.1877], ["Ti", "2g", 0, 0, 0.3976], ["Fe", "1a", 0, 0, 0], ["Pt", "1d", 0.5, 0.5, 0.5], ["Pt", "2h", 0.5, 0.5, 0.0972], ["Pt", "2h", 0.5, 0.5, 0.2988]], "relaxed_in": "r²SCAN", "before_relaxation": {"source": "a calculated one from the Alexandria database", "space_group": "P4/mmm", "cell": {"a": 3.358, "c": 13.817}, "sites": [["Ti", "2g", 0, 0, 0.1872], ["Ti", "2g", 0, 0, 0.3981], ["Fe", "1a", 0, 0, 0], ["Pt", "1d", 0.5, 0.5, 0.5], ["Pt", "2h", 0.5, 0.5, 0.0973], ["Pt", "2h", 0.5, 0.5, 0.2988]]}}, "run_times": {"relaxation_and_ground_state": ["The learned potential PET-OMat, first guess at the structure, which DFT may not use (10 atoms): 10 s on 4 vCPUs (AMD EPYC).", "Our DFT code, r²SCAN single point (10 atoms, 64 k-points, spin-polarised): 31 s on 4 vCPUs (Intel Xeon).", "Our DFT code, r²SCAN relaxation, 8 runs (spin-polarised): from 20 s (20 atoms, 128 k-points, 5 steps) to 4.5 min (40 atoms, 121 k-points, 5 steps) on 16 vCPUs, summing to 11 min.", "Our DFT code, r²SCAN single point, 6 runs (10 atoms): from 14 s (256 k-points, light settings) to 58 s (576 k-points, spin-polarised) on 4 vCPUs (Intel Xeon), summing to 3.4 min.", "Our DFT code, r²SCAN single point, 10 runs (spin-polarised): from 9 s (20 atoms, 128 k-points, light settings) to 3.4 min (40 atoms, 225 k-points) on 16 vCPUs, summing to 12 min.", "Our DFT code, r²SCAN single point with band energies (10 atoms, 576 k-points, bands at 162 k-points, spin-polarised): 27 s on 16 vCPUs (Intel Xeon).", "Our DFT code, r²SCAN single point with density of states (10 atoms, 144 k-points, 1,152-point k-mesh for the density of states, spin-polarised): 12 s on 16 vCPUs (AMD EPYC).", "Our DFT code, r²SCAN+SOC single point with density of states (10 atoms, 144 k-points, 1,152-point k-mesh for the density of states): 69 s on 16 vCPUs (Intel Xeon).", "Together these used 6.7 vCPU-hours."]}}